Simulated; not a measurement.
{"formula": "NbPtBe", "space_group": "Pnma", "property": "relaxed structure and formation energy", "method": {"name": "r²SCAN", "program": "dft", "known_error": "On alloys and other crystals with few anions or none in our tests, it missed measured formation enthalpies by 0.05 eV per atom and volumes by 1.5% on average."}, "notes": ["A learned potential took the relaxation's first steps, and DFT finished it. No distortion of lower symmetry was looked for, except any that an order of spins or orbitals brings, so the crystal may be unstable against one.", "The values with spin–orbit coupling rest on a further run, with no atom moved. All the others leave it out.", "The hull is built from a list of measured and predicted phases of these elements, in the same method. Most of those were relaxed by a learned potential and then loosely by DFT, which in a few left the potential's cell as it was.", "In our tests the cohesive energies of 22 transition metals missed by 0.4 eV per atom on average, and a compound carries its elements' errors in proportion.", "The states at the Fermi level are averaged over about 0.1 eV.", "The formation energy is relative to bcc Nb, fcc Pt and hcp Be.", "Our list of phases has no other structure of this formula, so none was compared."], "structure": {"cell": {"a": 6.385, "b": 3.55, "c": 7.197}, "sites": [["Nb", "4c", 0.0205, 0.25, 0.1681], ["Pt", "4c", 0.1508, 0.25, 0.5685], ["Be", "4c", 0.2758, 0.25, 0.8736]], "relaxed_in": "r²SCAN", "before_relaxation": {"source": "a calculated one from the Open Quantum Materials Database", "space_group": "Pnma", "cell": {"a": 6.417, "b": 3.563, "c": 7.234}, "sites": [["Nb", "4c", 0.0204, 0.25, 0.1673], ["Pt", "4c", 0.1513, 0.25, 0.568], ["Be", "4c", 0.2758, 0.25, 0.8732]]}}, "values": {"formation_energy_eV_per_atom": -0.667, "energy_above_hull_meV_per_atom": 0, "cohesive_energy_eV_per_atom": 5.97, "band_gap_eV": 0.0, "states_at_fermi_level_per_eV_per_atom": 0.62, "unenhanced_sommerfeld_coefficient_mJ_per_K2_per_mol_of_atoms": 1.45, "density_g_per_cm3": 12.09, "volume_Å3_per_atom": 13.59, "magnetic_order": "none", "formation_energy_with_spin_orbit_eV_per_atom": -0.67, "band_gap_with_spin_orbit_eV": 0.0, "states_at_fermi_level_with_spin_orbit_per_eV_per_atom": 0.61, "dimensions_of_bonding": 3, "is_polar": false, "nearest_neighbours_Å": {"Pt–Be": 2.31, "Nb–Be": 2.61}, "neighbours": {"Nb": "5 Be (2 at 2.61, 2 at 2.65 and 1 at 2.67 Å), 6 Pt at 2.82 to 3.00 Å and 4 Nb (2 at 3.01 and 2 at 3.40 Å)", "Pt": "4 Be (2 at 2.31, 1 at 2.34 and 1 at 2.43 Å), 2 Pt at 2.80 Å and 6 Nb at 2.82 to 3.00 Å [distorted cuboctahedron]", "Be": "4 Pt (2 at 2.31, 1 at 2.34 and 1 at 2.43 Å) and 5 Nb (2 at 2.61, 2 at 2.65 and 1 at 2.67 Å)"}, "shortest_distances_of_other_pairs_Å": {"Be–Be": 3.55}, "lowest_mixture_of_other_formulas": [{"formula": "Nb6Pt8Be15", "space_group": "Fm-3m", "share_of_atoms": 0.509, "formation_energy_eV_per_atom": -0.644, "structure_is_by_analogy": true}, {"formula": "NbPt", "space_group": "P4/mmm", "share_of_atoms": 0.316, "formation_energy_eV_per_atom": -0.71, "structure_is_by_analogy": true}, {"formula": "Nb2PtBe2", "space_group": "P4/mbm", "share_of_atoms": 0.175, "formation_energy_eV_per_atom": -0.532, "structure_is_from": "OQMD"}], "energy_above_that_mixture_meV_per_atom": -22}, "notes_on_the_results": {"notes": ["The relaxed crystal is itself among the listed phases, one from OQMD.", "No lower state came from starting with parallel or opposed spins."]}, "run_times": {"relaxation_and_ground_state": ["The learned potential PET-MAD, first guess at the structure, which DFT may not use (12 atoms): 13 s on 4 vCPUs (AMD EPYC).", "r²SCAN single point, 8 runs (12 atoms): from 10 s (192 k-points, light settings) to 97 s (192 k-points, spin-polarised, light settings) on 4 vCPUs (Intel Xeon), summing to 5.9 min.", "r²SCAN single point, 3 runs (spin-polarised, light settings): from 26 s (12 atoms, 192 k-points) to 77 s (24 atoms, 96 k-points) on 16 vCPUs (Intel Xeon), summing to 2.2 min.", "r²SCAN relaxation (12 atoms, 240 k-points, 8 steps): 32 s on 16 vCPUs (Intel Xeon).", "r²SCAN single point with band energies (12 atoms, 270 k-points, bands at 254 k-points): 15 s on 16 vCPUs (Intel Xeon).", "r²SCAN single point with density of states (12 atoms, 108 k-points, 864-point k-mesh for the density of states): 6 s on 16 vCPUs (Intel Xeon).", "r²SCAN+SOC single point with density of states (12 atoms, 108 k-points, 864-point k-mesh for the density of states): 88 s on 16 vCPUs (Intel Xeon).", "Together these used 97 vCPU-minutes."]}}